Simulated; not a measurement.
{"formula": "CsRbPb2Bi2", "space_group": "Imm2", "property": "electric field gradients and quadrupole couplings", "method": {"name": "r²SCAN+rVV10", "program": "dft", "known_error": "In our tests on 74 crystals, 83 quadrupole couplings of various elements lay typically 10% from the measured ones, and within 25% four times in five, though small ones can be far off."}, "notes": ["The gradients are for atoms at rest. Vzz is the tensor's principal value of largest size. A coupling is the size of eQVzz/h, for the isotope's tabulated quadrupole moment Q (Stone, IAEA, INDC(NDS)-0833, 2021, and for Bi arXiv:2503.19488). The gradients are calculated with harder PAW data than usual, which can change the gradients at elements other than Bi by about a tenth.", "Spin–orbit coupling is left out, which can move the gradients at and beside Pb and Bi. In our tests it moved some heavy elements' by next to nothing, and Bi's in Bi₂Se₃ by over half.", "The remaining notes are on the crystal's structure and ground state.", "The ground state's two gaps alone don't show whether spin–orbit coupling has inverted the bands.", "Without spin–orbit coupling, the gap in r²SCAN+rVV10 of a compound of Pb, Bi or Po can be far wider than the real one, as it is in PbTe and Bi₂Te₃."], "caution": "Some of these results are doubtful; see the notes after them.", "structure": {"cell": {"a": 6.875, "b": 7.114, "c": 9.912}, "sites": [["Cs", "2a", 0, 0, 0], ["Rb", "2b", 0, 0.5, 0.2546], ["Pb", "4d", 0, 0.2207, 0.6087], ["Bi", "4c", 0.2219, 0, 0.3845]], "relaxed_in": "r²SCAN+rVV10", "starting_structure": "a calculated one, made by putting other elements into a structure from the Materials Project or the Crystallography Open Database and relaxing it with the learned potential PET-OMat"}, "values": {"sites": {"Cs": {"Vzz_1e21_V_per_m2": -0.57, "asymmetry": 0.85, "isotope": "133Cs", "quadrupole_coupling_size_MHz": 0.047, "highest_NQR_line_MHz": 0.009}, "Rb": {"Vzz_1e21_V_per_m2": 0.182, "asymmetry": 0.34, "isotope": "87Rb", "quadrupole_coupling_size_MHz": 0.589, "highest_NQR_line_MHz": 0.3}, "Pb": {"Vzz_1e21_V_per_m2": -43.3, "asymmetry": 0.38}, "Bi": {"Vzz_1e21_V_per_m2": 59.5, "asymmetry": 0.52, "Vzz_axis": "towards a neighbouring Bi", "isotope": "209Bi", "quadrupole_coupling_size_MHz": 607, "highest_NQR_line_MHz": 98.9}}}, "ground_state": {"method": "r²SCAN+rVV10", "program": "dft", "energy_above_hull_meV_per_atom": 12, "magnetic_order": "none"}, "notes_on_the_results": {"notes": ["By Löwdin's projections, Bi's p orbital along the axis of Vzz holds 0.91 electrons, and the two across it 1.22 each on average. These counts move charge from anions to cations, so they compare only between sites with like neighbours, and to about 0.03 electron. In our tests such counts followed large changes of a gradient, but not always those of about 10%.", "Where the asymmetry is near 1, Vzz's sign and axis say little."]}, "run_times": {"this_property": ["r²SCAN+rVV10 single point with electric field gradients (6 atoms, 384 k-points, 800 eV cutoff): 2.0 min on 4 vCPUs (Intel Xeon).", "r²SCAN+rVV10 single point (6 atoms, 384 k-points): 54 s on 4 vCPUs (Intel Xeon).", "Together these used 12 vCPU-minutes."]}}